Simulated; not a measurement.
{"defect": "a vacancy of Si", "place": "8.6 Å into the Si from interface 1, the upper (001) face of Si under Al₂O₃", "stack": "Al₂O₃ on Si(001)", "series": ["the Si vacancy in a stack of Al₂O₃ on Si(001), by its depth at interface 1, the upper (001) face of Si under Al₂O₃"], "model": "The clean cell has 255 atoms and is 10.9 × 10.9 Å in the plane. It repeats 17 Å of Si and 15 Å of amorphous Al₂O₃, with no vacuum. The cell is a periodic stack of 17 Å of Si(001), at its own r²SCAN lattice in the plane, and 15 Å of amorphous Al₂O₃, of about 3.2 g/cm³. The channel's two faces have 24 Si–O and 4 Si–H bonds, and 2 Si–Si between their own atoms. The film has just enough oxygen to close every shell. The learned potentials NEP89 and PET-MAD melted the film and cooled it over about 110 ps, with restraints that kept the faces' chosen bonds, the layers and a small dipole, and kept it from crystallising. It was chosen from several such quenches for a clean gap and a weak field in the channel, in r²SCAN. r²SCAN made and undid 12 defects in it, to let it settle, and relaxed its atoms and its period. A real interface has many local structures, and this is only one model. The disorder of so small a cell leaves a built-in field of about 0.7 V/nm in the film, in HSE06, which shifts its levels with depth.", "method": "Plane-wave PAW DFT in our DFT code, with waves that fade out about a cutoff of 510 eV and end at 561, the one k-point (¼, ¼, ¼) and 0.01 eV of Gaussian smearing. The meta-GGA r²SCAN and the screened hybrid HSE06 each relaxed all the atoms, at a fixed lattice. The learned potential PET-MAD, which knows no charge, relaxed 64 starts near this site and proposed 32 forms. Rough neutral single points, and then the relaxed states' orbitals, suggested which charges could be stable with the Fermi level between about -0.3 and 1.4 eV on HSE06's scale below. No charge past ±4 was tried, nor past ±2 in a cell that differs from the clean one only by an O atom or an added H. r²SCAN relaxed the likeliest forms, and some that were built by rule, with the charge +2, +1, 0, −1, −2, −3 or −4. In each charge that it held, it also relaxed any new form among the lowest two that another learned potential found from those forms and 32 or more distortions. That search had two rounds, whose starts and forms are counted together, repeats included. The second had more and other distortions, and handed up to twice as many forms to r²SCAN. HSE06 relaxed the lowest of them and further starts, with the charge +2, +1, 0, −1, −2, −3 or −4. Each charge's lowest state was then solved again, in every functional, with a free spin and a search for lower electronic states. A charge counts only if it stays at the defect. Its periodic images are removed by this study's own solution of Komsa and Pasquarello's model, with a Gaussian charge and a fitted dipole between layers of calculated permittivity, lined up at the far atoms. As a check, HSE06 relaxed each state again in a cell of twice the area, without that search. A layer's band edges are calculated apart, in the same functional on a k-mesh, and lined up by the potential at its inner atoms. They are the bulk material's, and lack a thin layer's confinement, though a monolayer's are those of the lone sheet. A crystal's have r²SCAN's shift from spin–orbit coupling, which nothing else has, and a glass's lie in the tails of its bands. No energy has vibrations or temperature.", "known_errors": "Against 10 measured levels of dangling bonds at Si and SiC under SiO₂, HSE06 was 0.58 eV off on average (28% of the gap). That failed our check, as it did no better between like cases than predicting no change. On Si its +1/0 levels were on average 0.31 eV too low (28%), and its 0/−1 levels 0.13 eV too high (12%). On SiC those of a C adatom over a second-layer C, which may not be the measured centre, were 2.01 eV too high (62%). Against 46 measured levels of main-group defects in bulk crystals, placed in the middle of such stacks' channels, HSE06 gave a value for 43, and was 0.13 eV off on average (7% of the gap). That missed our marks, but beat predicting no change between like cases. Against 24 measured levels of transition metals placed likewise, HSE06 was 0.18 eV off on average (13% of the gap). That passed our check. Against 9 measured levels in insulators, which are less surely assigned, HSE06 gave a value for 7, and was 0.54 eV off on average (8% of the insulator's calculated gap), mostly too low. That missed our marks, but beat predicting no change between like cases. Against 36 measured valence offsets at insulators, HSE06 was 0.73 eV off on average (36% of their size), mostly too low. That missed our marks, but beat predicting no change between like cases. HSE06's isotropic hyperfine couplings were a median of 22% from 9 measured ones. That missed our marks, but beat predicting no change between like cases. This stack's HSE06 barrier for holes from Si into amorphous Al₂O₃, as a mean over its interfaces, is 0.44 eV (14%) under the median of 4 laboratories' measurements, which span 0.8 eV. This stack's HSE06 barrier for electrons from the valence edge of Si into amorphous Al₂O₃, as a mean over its interfaces, is 0.74 eV (22%) under the median of 2 laboratories' measurements. A 4×4 k-mesh moved r²SCAN's formation energies of seven defects by up to 0.03 eV (about 1%) in a stack on Si that is 12 Å wide, and a Si vacancy's by 0.18 eV (about 5%) in one of 11 Å. The search for forms had one round unless the method says two, and it can miss a lower one, above all in a glass. After one round, a harder search put some charge over 0.1 eV lower in r²SCAN in 18 of 70 random defects, by 0.55 eV on average (19% of those formation energies) and up to 1.3. After two, a third round did so in 8 of 50 others, by 0.47 eV on average (23% of those formation energies) and up to 1.0. A state with fewer than two unpaired electrons had our DFT code's light search for lower electronic states, and its standard one lowered none of 180 such states. In 139 defects, VASP's r²SCAN levels on the same structures differed by 0.02 eV on average (0.8% of the first layer's HSE06 gap).", "notes": ["In r²SCAN charge +2 lies 0.17 eV lower, by its relaxation alone, once the defect has moved to a site nearby, which isn't counted here.", "In r²SCAN charge +1 lies 0.12 eV lower, by its relaxation alone, once the defect has moved to a site nearby, which isn't counted here.", "In r²SCAN charge 0 lies 0.29 eV lower, by its relaxation alone, once the defect has moved to a site nearby, which isn't counted here.", "In HSE06's charge −1 a neighbouring Si has moved into the vacant site and left its own, which makes another defect. So a level between such a charge and another joins two different defects.", "At a level outside the gap of Si, one of the two charges would in time give its carrier to those bands. It stays at the defect here, since this thin cell's gap is wider or its own atoms hold it."], "conventions": "Edges, levels and orbitals count from each functional's own valence edge of Si, where that layer comes nearest to the defect. A formation energy has the Fermi level there, and exchanges atoms with Si. A solid element has its r²SCAN structure, a dense k-mesh, and no spin unless it's Cr, Mn, Fe, Co or Ni. Atoms keep their numbers in the clean stack. The near atoms' places count from the defect's centre, with z across the layers. Each is at its periodic image nearest that, so a bond may cross the cell's edge. An IAO charge is an atom's charge in our DFT code's intrinsic atomic orbitals. A distortion includes any shift of whole layers against each other, which so small a cell can exaggerate.", "the_site_in_the_clean_stack_in_HSE06": {"atoms": [{"atom": "Si50", "bonds_angstrom": ["Si 2.345", "Si 2.348", "Si 2.354", "Si 2.364"], "bond_angles_degrees": [108.7, 109.1, 109.1, 109.7, 110.1, 110.2], "iao_charge": 0.0}], "distances_between_its_neighbours_angstrom": [3.82, 3.82, 3.83, 3.85, 3.86, 3.87]}, "band_edges_eV": {"HSE06": {"Si": {"valence": 0.0, "conduction": 1.13}, "amorphous Al₂O₃": {"valence": -2.21, "conduction": 3.23}}, "HISS": {"Si": {"valence": 0.0, "conduction": 1.41}, "amorphous Al₂O₃": {"valence": -2.65, "conduction": 3.86}}, "TASK": {"Si": {"valence": 0.0, "conduction": 1.0}, "amorphous Al₂O₃": {"valence": -1.88, "conduction": 4.24}}, "r²SCAN": {"Si": {"valence": 0.0, "conduction": 0.76}, "amorphous Al₂O₃": {"valence": -1.6, "conduction": 2.77}}, "G₀W₀ from HSE06, in the bulk crystal, on HSE06's scale, with no like correction to the defect's levels": {"known_error": "G₀W₀'s edges aren't shown to be better than the hybrids'. It has no vertex terms or vibrations, its gap of Si is 1.41 eV, or 26% over the 1.12 measured at room temperature, and a start from r²SCAN made seven crystals' gaps 6 to 15% narrower.", "Si": {"valence": -0.55, "conduction": 0.86}}}, "lowest held charges as the Fermi level rises through the gap of Si": {"HSE06": ["+1", "0", "−1", "−2"], "HISS": ["+1", "0", "−1"], "TASK": ["0", "−1", "−2"], "r²SCAN": ["+1", "0", "−1"]}, "charge_transition_levels": [{"charges": "+2/+1", "eV": {"HSE06": -0.29, "HISS": -0.18, "TASK": -0.6, "r²SCAN": -0.43}, "against Si": {"under the valence edge": ["HSE06", "HISS", "TASK", "r²SCAN"]}, "in_HSE06": {"both_charges_can_be_the_lowest": true, "mass_weighted_distortion_angstrom_root_u": 2.3, "from the edges of Si, eV": {"over_valence": -0.29, "under_conduction": 1.42}, "from the edges of amorphous Al₂O₃, eV": {"over_valence": 1.92, "under_conduction": 3.51}, "at the fixed atoms of charge +2": {"vertical_level_eV": -0.09, "relaxation_energy_eV": 0.2}, "eV in a cell of twice the area": -0.17}}, {"charges": "+1/0", "eV": {"HSE06": 0.19, "HISS": 0.52, "TASK": -0.1, "r²SCAN": 0.07}, "against Si": {"in the gap": ["HSE06", "HISS", "r²SCAN"], "under the valence edge": ["TASK"]}, "in_HSE06": {"both_charges_can_be_the_lowest": true, "mass_weighted_distortion_angstrom_root_u": 5.9, "from the edges of Si, eV": {"over_valence": 0.19, "under_conduction": 0.94}, "from the edges of amorphous Al₂O₃, eV": {"over_valence": 2.4, "under_conduction": 3.04}, "at the fixed atoms of charge +1": {"vertical_level_eV": 0.34, "relaxation_energy_eV": 0.15}, "eV in a cell of twice the area": 0.06}}, {"charges": "0/−1", "eV": {"HSE06": 0.66, "HISS": 0.83, "TASK": 0.53, "r²SCAN": 0.42}, "against Si": {"in the gap": ["HSE06", "HISS", "TASK", "r²SCAN"]}, "in_HSE06": {"both_charges_can_be_the_lowest": true, "note": "The two charges differ in their bonds, so the distortion and any relaxation energy include that rebonding, which may have a barrier.", "from the edges of Si, eV": {"over_valence": 0.66, "under_conduction": 0.46}, "from the edges of amorphous Al₂O₃, eV": {"over_valence": 2.88, "under_conduction": 2.56}, "at the fixed atoms of charge 0": {"vertical_level_eV": 0.95, "relaxation_energy_eV": 0.29}, "at the fixed atoms of charge −1": {"vertical_level_eV": 0.33, "relaxation_energy_eV": 0.34}, "eV in a cell of twice the area": 0.78}}, {"charges": "−1/−2", "eV": {"HSE06": 1.05, "HISS": 1.44, "TASK": 0.92, "r²SCAN": 0.83}, "against Si": {"in the gap": ["HSE06", "TASK"], "over the conduction edge": ["HISS", "r²SCAN"]}, "in_HSE06": {"both_charges_can_be_the_lowest": true, "note": "The two charges differ in their bonds, so the distortion and any relaxation energy include that rebonding, which may have a barrier.", "from the edges of Si, eV": {"over_valence": 1.05, "under_conduction": 0.07}, "from the edges of amorphous Al₂O₃, eV": {"over_valence": 3.27, "under_conduction": 2.17}, "at the fixed atoms of charge −1": {"vertical_level_eV": 1.36, "relaxation_energy_eV": 0.31}, "at the fixed atoms of charge −2": {"vertical_level_eV": 0.81, "relaxation_energy_eV": 0.25}, "eV in a cell of twice the area": 1.02}}], "U = E(q+1) + E(q−1) − 2E(q), in eV, by q": {"+1": {"HSE06": 0.48, "HISS": 0.7, "TASK": 0.5, "r²SCAN": 0.49}, "0": {"HSE06": 0.48, "HISS": 0.32, "TASK": 0.63, "r²SCAN": 0.36}, "−1": {"HSE06": 0.39, "HISS": 0.61, "TASK": 0.4, "r²SCAN": 0.41}, "−2": {"r²SCAN": 0.77}}, "charge_states": [{"charge": "+2", "formation_energy_eV": {"HSE06": 4.17, "HISS": 4.33, "r²SCAN": 4.26}, "in_HSE06": {"net_spin_moment_mu_B": 0, "atoms": [{"atom": "Si58", "bonds_angstrom": {"Si53": 2.36, "Si69": 2.371, "Si66": 2.419}, "bond_angles_degrees": [103.0, 103.1, 105.7], "iao_charge": -0.04, "iao_charge_in_the_clean_stack": 0.0}, {"atom": "Si44", "bonds_angstrom": {"Si37": 2.369, "Si55": 2.386, "Si36": 2.424}, "bond_angles_degrees": [102.9, 104.1, 108.5], "iao_charge": -0.02, "iao_charge_in_the_clean_stack": 0.0}, {"atom": "Si41", "bonds_angstrom": {"Si33": 2.328, "Si34": 2.33, "Si49": 2.34}, "bond_angles_degrees": [113.7, 115.5, 115.5], "iao_charge": 0.13, "iao_charge_in_the_clean_stack": 0.0}, {"atom": "Si59", "bonds_angstrom": {"Si68": 2.314, "Si51": 2.314, "Si65": 2.327}, "bond_angles_degrees": [116.4, 116.8, 118.0], "iao_charge": 0.2, "iao_charge_in_the_clean_stack": 0.0}], "distances_across_the_defect_angstrom": {"Si58–Si44": 3.19, "Si58–Si41": 3.82, "Si44–Si41": 3.88, "Si58–Si59": 4.02, "Si44–Si59": 4.07, "Si41–Si59": 4.45}, "largest_move_of_a_host_atom_angstrom": {"within 5 Å": 0.42, "beyond": 0.14}, "localised_orbitals": [{"eV": -0.06, "spin": "both", "filling": 0.0, "share_on_the_near_atoms": 0.62, "largest_shares": {"Si59": 0.32, "Si58": 0.07}}, {"eV": 0.22, "spin": "both", "filling": 0.0, "share_on_the_near_atoms": 0.63, "largest_shares": {"Si41": 0.31, "Si59": 0.07, "Si58": 0.05}}, {"eV": 0.44, "spin": "both", "filling": 0.0, "share_on_the_near_atoms": 0.67, "largest_shares": {"Si44": 0.25, "Si58": 0.15, "Si66": 0.06, "Si36": 0.05}}], "included_correction_for_periodic_images_eV": 0.17, "near_atoms_angstrom": {"Si58": [1.3, 1.15, 1.08], "Si44": [1.34, -1.11, -1.16], "Si41": [-1.47, 1.54, -1.53], "Si59": [-1.58, -1.6, 1.63], "Si66": [-0.02, 2.55, 2.54], "Si36": [-0.01, -2.53, -2.59], "Si69": [2.72, 0.0, 2.59], "Si55": [2.7, -2.67, 0.02], "Si53": [2.68, 2.7, -0.04], "Si37": [2.72, 0.09, -2.68], "Si33": [-2.69, -0.03, -2.74], "Si51": [-2.75, -2.73, -0.02], "Si49": [-2.75, 2.74, 0.02], "Si68": [0.05, -2.78, 2.76], "Si34": [0.05, 2.8, -2.77], "Si65": [-2.77, 0.02, 2.81], "Si76": [1.44, -1.35, 3.98]}}, "change of HSE06's formation energy in a cell of twice the area, eV": -0.01}, {"charge": "+1", "formation_energy_eV": {"HSE06": 3.88, "HISS": 4.15, "r²SCAN": 3.83}, "in_HSE06": {"net_spin_moment_mu_B": 1, "atoms": [{"atom": "Si58", "bonds_angstrom": {"Si53": 2.362, "Si69": 2.384, "Si66": 2.46}, "bond_angles_degrees": [100.4, 100.5, 105.1], "iao_charge": -0.03, "iao_charge_in_the_clean_stack": 0.0}, {"atom": "Si44", "bonds_angstrom": {"Si37": 2.376, "Si55": 2.403, "Si36": 2.467}, "bond_angles_degrees": [99.6, 101.3, 107.2], "iao_charge": -0.01, "iao_charge_in_the_clean_stack": 0.0}, {"atom": "Si41", "bonds_angstrom": {"Si33": 2.324, "Si34": 2.333, "Si49": 2.336}, "bond_angles_degrees": [114.3, 115.8, 116.0], "iao_charge": 0.15, "iao_charge_in_the_clean_stack": 0.0}, {"atom": "Si59", "bonds_angstrom": {"Si51": 2.319, "Si65": 2.339, "Si68": 2.339}, "bond_angles_degrees": [110.8, 111.4, 111.9], "iao_charge": -0.05, "iao_charge_in_the_clean_stack": 0.0}], "distances_across_the_defect_angstrom": {"Si58–Si44": 2.94, "Si58–Si59": 3.74, "Si44–Si59": 3.77, "Si58–Si41": 3.81, "Si44–Si41": 3.85, "Si41–Si59": 4.21}, "largest_move_of_a_host_atom_angstrom": {"within 5 Å": 0.45, "beyond": 0.2}, "hirshfeld_spins": {"Si59": 0.47}, "hyperfine_couplings_MHz": [{"atom": "Si59", "isotope": "Si-29", "isotropic": -257.4, "principal_values": [-376.0, -198.4, -198.0]}, {"atom": "Si58", "isotope": "Si-29", "isotropic": -83.1, "principal_values": [-92.3, -79.7, -77.1]}, {"atom": "Si64", "isotope": "Si-29", "isotropic": -42.0, "principal_values": [-50.5, -38.5, -37.0]}, {"atom": "Si68", "isotope": "Si-29", "isotropic": 3.8, "principal_values": [0.0, 5.0, 6.5]}], "localised_orbitals": [{"eV": -0.48, "spin": "up", "filling": 1.0, "share_on_the_near_atoms": 0.36, "largest_shares": {"Si59": 0.16, "Si58": 0.03, "Si75": 0.03, "Si80": 0.03}}, {"eV": 0.36, "spin": "down", "filling": 0.0, "share_on_the_near_atoms": 0.63, "largest_shares": {"Si41": 0.31, "Si58": 0.06}}, {"eV": 0.41, "spin": "up", "filling": 0.0, "share_on_the_near_atoms": 0.63, "largest_shares": {"Si41": 0.36}}, {"eV": 0.76, "spin": "down", "filling": 0.0, "share_on_the_near_atoms": 0.64, "largest_shares": {"Si59": 0.27, "Si41": 0.07, "Si58": 0.06, "Si44": 0.04}}], "included_correction_for_periodic_images_eV": 0.03, "near_atoms_angstrom": {"Si58": [1.32, 1.08, 1.0], "Si44": [1.35, -1.01, -1.07], "Si59": [-1.43, -1.42, 1.44], "Si41": [-1.49, 1.55, -1.53], "Si66": [-0.01, 2.51, 2.49], "Si36": [0.01, -2.48, -2.53], "Si69": [2.73, -0.01, 2.58], "Si55": [2.7, -2.66, 0.03], "Si37": [2.73, 0.09, -2.66], "Si53": [2.7, 2.7, -0.03], "Si33": [-2.7, -0.03, -2.73], "Si51": [-2.73, -2.71, 0.03], "Si68": [-0.01, -2.76, 2.72], "Si49": [-2.76, 2.75, 0.03], "Si65": [-2.76, -0.03, 2.78], "Si34": [0.06, 2.8, -2.75], "Si76": [1.42, -1.37, 3.95]}}, "change of HSE06's formation energy in a cell of twice the area, eV": 0.1}, {"charge": "0", "formation_energy_eV": {"HSE06": 4.06, "HISS": 4.66, "r²SCAN": 3.9}, "in_HSE06": {"net_spin_moment_mu_B": 0, "atoms": [{"atom": "Si58", "bonds_angstrom": {"Si53": 2.348, "Si69": 2.362, "Si66": 2.491}, "bond_angles_degrees": [98.8, 99.8, 105.8], "iao_charge": -0.03, "iao_charge_in_the_clean_stack": 0.0}, {"atom": "Si44", "bonds_angstrom": {"Si37": 2.362, "Si55": 2.384, "Si36": 2.508}, "bond_angles_degrees": [98.1, 100.1, 107.4], "iao_charge": 0.01, "iao_charge_in_the_clean_stack": 0.0}, {"atom": "Si41", "bonds_angstrom": {"Si33": 2.35, "Si49": 2.366, "Si34": 2.491}, "bond_angles_degrees": [100.5, 101.5, 109.2], "iao_charge": 0.01, "iao_charge_in_the_clean_stack": 0.0}, {"atom": "Si59", "bonds_angstrom": {"Si51": 2.336, "Si65": 2.364, "Si68": 2.471}, "bond_angles_degrees": [100.2, 101.4, 108.8], "iao_charge": -0.06, "iao_charge_in_the_clean_stack": 0.0}], "distances_across_the_defect_angstrom": {"Si58–Si44": 2.85, "Si41–Si59": 3.09, "Si58–Si41": 3.51, "Si44–Si41": 3.51, "Si44–Si59": 3.56, "Si58–Si59": 3.57}, "largest_move_of_a_host_atom_angstrom": {"within 5 Å": 0.5, "beyond": 0.2}, "localised_orbitals": [{"eV": 0.93, "spin": "both", "filling": 0.0, "share_on_the_near_atoms": 0.64, "largest_shares": {"Si41": 0.21, "Si59": 0.16, "Si68": 0.06, "Si34": 0.05}}, {"eV": 1.17, "spin": "both", "filling": 0.0, "share_on_the_near_atoms": 0.63, "largest_shares": {"Si44": 0.19, "Si58": 0.16, "Si66": 0.07, "Si36": 0.06}}], "included_correction_for_periodic_images_eV": 0.0, "near_atoms_angstrom": {"Si44": [1.42, -0.98, -1.03], "Si58": [1.42, 1.06, 0.97], "Si41": [-1.42, 1.09, -1.09], "Si59": [-1.43, -1.08, 1.1], "Si66": [0.03, 2.5, 2.45], "Si36": [0.03, -2.47, -2.49], "Si68": [-0.04, -2.55, 2.52], "Si34": [-0.03, 2.58, -2.54], "Si69": [2.8, 0.03, 2.59], "Si55": [2.74, -2.66, 0.02], "Si33": [-2.72, -0.03, -2.69], "Si51": [-2.74, -2.68, 0.0], "Si37": [2.76, 0.07, -2.66], "Si49": [-2.76, 2.7, 0.02], "Si53": [2.74, 2.72, -0.02], "Si65": [-2.76, 0.01, 2.72], "Si76": [1.42, -1.32, 3.89]}}, "change of HSE06's formation energy in a cell of twice the area, eV": -0.02, "higher_forms_without_the_electronic_search": {"r²SCAN": [{"eV_higher": 0.13, "net_spin_moment_mu_B": 0}, {"eV_higher": 0.21, "net_spin_moment_mu_B": 0, "broken_bonds_angstrom": {"Si53–Si58": 2.68, "Si58–Si66": 2.65, "Si58–Si69": 2.71}}]}}, {"charge": "−1", "formation_energy_eV": {"HSE06": 4.73, "HISS": 5.5, "r²SCAN": 4.32}, "in_HSE06": {"net_spin_moment_mu_B": 1, "atoms": [{"atom": "Si58", "bonds_angstrom": {"Si53": 2.348, "Si69": 2.359, "Si66": 2.409, "Si44": 2.521}, "bond_angles_degrees": [102.3, 103.4, 106.4, 109.2, 112.1, 122.2], "iao_charge": -0.04, "iao_charge_in_the_clean_stack": 0.0}, {"atom": "Si44", "bonds_angstrom": {"Si41": 2.423, "Si58": 2.521, "Si59": 2.545}, "bond_angles_degrees": [90.5, 95.1, 96.4], "iao_charge": 0.06, "iao_charge_in_the_clean_stack": 0.0}, {"atom": "Si41", "bonds_angstrom": {"Si33": 2.344, "Si34": 2.356, "Si49": 2.402, "Si44": 2.423}, "bond_angles_degrees": [104.7, 104.9, 105.0, 106.7, 111.1, 124.4], "iao_charge": -0.01, "iao_charge_in_the_clean_stack": 0.0}, {"atom": "Si59", "bonds_angstrom": {"Si51": 2.345, "Si68": 2.365, "Si65": 2.419, "Si44": 2.545}, "bond_angles_degrees": [103.3, 103.5, 105.5, 107.5, 111.0, 124.8], "iao_charge": -0.06, "iao_charge_in_the_clean_stack": 0.0}, {"atom": "Si55", "bonds_angstrom": {"Si63": 2.342, "Si60": 2.343, "Si47": 2.348}, "bond_angles_degrees": [109.2, 109.5, 112.3], "iao_charge": -0.05, "iao_charge_in_the_clean_stack": 0.0}, {"atom": "Si36", "bonds_angstrom": {"Si43": 2.345, "Si27": 2.392, "Si28": 2.424}, "bond_angles_degrees": [98.8, 99.0, 108.6], "iao_charge": -0.07, "iao_charge_in_the_clean_stack": 0.0}, {"atom": "Si37", "bonds_angstrom": {"Si45": 2.346, "Si26": 2.388, "Si31": 2.424}, "bond_angles_degrees": [99.6, 101.9, 106.4], "iao_charge": -0.14, "iao_charge_in_the_clean_stack": 0.0}], "distances_across_the_defect_angstrom": {"Si44–Si41": 2.42, "Si58–Si44": 2.52, "Si44–Si59": 2.54, "Si58–Si59": 3.6, "Si58–Si41": 3.65, "Si41–Si59": 3.7}, "new_bonds_angstrom": {"Si41–Si44": 2.42, "Si44–Si58": 2.52, "Si44–Si59": 2.54}, "broken_bonds_angstrom": {"Si36–Si44": 2.74, "Si37–Si44": 2.85, "Si44–Si55": 3.48}, "largest_move_of_a_host_atom_angstrom": {"within 5 Å": 1.6, "beyond": 0.31}, "hirshfeld_spins": {"Si55": 0.45}, "hyperfine_couplings_MHz": [{"atom": "Si55", "isotope": "Si-29", "isotropic": -275.9, "principal_values": [-393.4, -217.3, -216.8]}, {"atom": "Si71", "isotope": "Si-29", "isotropic": -30.0, "principal_values": [-40.0, -25.5, -24.6]}, {"atom": "Si41", "isotope": "Si-29", "isotropic": -22.6, "principal_values": [-33.9, -17.1, -16.9]}, {"atom": "Si56", "isotope": "Si-29", "isotropic": -21.3, "principal_values": [-31.8, -16.4, -15.6]}], "localised_orbitals": [{"eV": 0.3, "spin": "up", "filling": 1.0, "share_on_the_near_atoms": 0.52, "largest_shares": {"Si36": 0.12, "Si37": 0.1, "Si55": 0.07, "Si58": 0.06}}, {"eV": 0.35, "spin": "down", "filling": 1.0, "share_on_the_near_atoms": 0.56, "largest_shares": {"Si37": 0.17, "Si36": 0.12, "Si59": 0.07, "Si58": 0.07}}, {"eV": 0.37, "spin": "up", "filling": 1.0, "share_on_the_near_atoms": 0.47, "largest_shares": {"Si55": 0.18, "Si37": 0.09, "Si44": 0.04, "Si59": 0.03}}, {"eV": 1.36, "spin": "down", "filling": 0.0, "share_on_the_near_atoms": 0.5, "largest_shares": {"Si55": 0.28, "Si36": 0.04}}, {"eV": 1.64, "spin": "up", "filling": 0.0, "share_on_the_near_atoms": 0.51, "largest_shares": {"Si44": 0.13, "Si36": 0.09, "Si58": 0.06, "Si37": 0.05}}], "included_correction_for_periodic_images_eV": 0.05, "near_atoms_angstrom": {"Si44": [0.34, -0.37, -0.62], "Si58": [1.38, 1.17, 1.08], "Si59": [-1.19, -1.35, 1.16], "Si41": [-1.24, 1.27, -1.46], "Si36": [-0.06, -2.41, -2.4], "Si37": [2.49, 0.05, -2.44], "Si66": [0.05, 2.57, 2.53], "Si65": [-2.6, -0.06, 2.63], "Si49": [-2.63, 2.64, -0.06], "Si69": [2.78, 0.01, 2.58], "Si68": [0.03, -2.74, 2.64], "Si51": [-2.71, -2.71, 0.0], "Si53": [2.73, 2.74, -0.02], "Si33": [-2.74, 0.03, -2.77], "Si55": [2.78, -2.77, 0.02], "Si34": [-0.01, 2.79, -2.77], "Si76": [1.46, -1.37, 3.91], "Si43": [-1.38, -4.05, -1.37], "Si27": [-1.36, -1.33, -4.09], "Si26": [1.41, 1.43, -4.05], "Si45": [4.09, 1.4, -1.37], "Si60": [1.4, -4.12, 1.35], "Si63": [4.16, -1.38, 1.31], "Si28": [1.28, -3.86, -3.82], "Si31": [3.96, -1.29, -3.82], "Si47": [4.11, -4.12, -1.36]}}, "change of HSE06's formation energy in a cell of twice the area, eV": 0.09, "higher_forms_without_the_electronic_search": {"r²SCAN": [{"eV_higher": 0.13, "net_spin_moment_mu_B": 1}, {"eV_higher": 0.18, "net_spin_moment_mu_B": 1, "broken_bonds_angstrom": {"Si53–Si58": 2.69, "Si58–Si69": 2.71}}, {"eV_higher": 0.21, "net_spin_moment_mu_B": 1}]}}, {"charge": "−2", "formation_energy_eV": {"HSE06": 5.78, "HISS": 6.94, "r²SCAN": 5.15}, "in_HSE06": {"net_spin_moment_mu_B": 0, "atoms": [{"atom": "Si58", "bonds_angstrom": {"Si53": 2.353, "Si69": 2.356, "Si66": 2.419, "Si44": 2.597}, "bond_angles_degrees": [100.1, 102.7, 106.0, 107.5, 108.1, 130.3], "iao_charge": -0.08, "iao_charge_in_the_clean_stack": 0.0}, {"atom": "Si44", "bonds_angstrom": {"Si58": 2.597, "Si36": 2.613, "Si41": 2.615, "Si37": 2.618}, "bond_angles_degrees": [85.1, 85.9, 95.7, 96.0, 97.2, 177.9], "iao_charge": 0.12, "iao_charge_in_the_clean_stack": 0.0}, {"atom": "Si41", "bonds_angstrom": {"Si33": 2.352, "Si34": 2.36, "Si49": 2.454, "Si44": 2.615}, "bond_angles_degrees": [100.6, 100.7, 106.7, 106.8, 108.7, 131.9], "iao_charge": -0.09, "iao_charge_in_the_clean_stack": 0.0}, {"atom": "Si59", "bonds_angstrom": {"Si51": 2.352, "Si68": 2.362, "Si65": 2.426}, "bond_angles_degrees": [100.9, 102.5, 106.6], "iao_charge": -0.13, "iao_charge_in_the_clean_stack": 0.0}, {"atom": "Si55", "bonds_angstrom": {"Si63": 2.358, "Si60": 2.359, "Si47": 2.445}, "bond_angles_degrees": [100.1, 100.2, 108.0], "iao_charge": -0.14, "iao_charge_in_the_clean_stack": 0.0}], "distances_across_the_defect_angstrom": {"Si58–Si44": 2.6, "Si44–Si41": 2.61, "Si44–Si59": 2.69, "Si58–Si59": 3.53, "Si58–Si41": 3.55, "Si41–Si59": 3.6}, "new_bonds_angstrom": {"Si41–Si44": 2.61, "Si44–Si58": 2.6}, "broken_bonds_angstrom": {"Si44–Si55": 2.77}, "largest_move_of_a_host_atom_angstrom": {"within 5 Å": 1.2, "beyond": 0.27}, "localised_orbitals": [{"eV": 0.63, "spin": "both", "filling": 1.0, "share_on_the_near_atoms": 0.6, "largest_shares": {"Si59": 0.13, "Si37": 0.1, "Si58": 0.1, "Si36": 0.09}}, {"eV": 0.85, "spin": "both", "filling": 1.0, "share_on_the_near_atoms": 0.56, "largest_shares": {"Si55": 0.15, "Si41": 0.11, "Si44": 0.06, "Si36": 0.04}}, {"eV": 2.04, "spin": "both", "filling": 0.0, "share_on_the_near_atoms": 0.49, "largest_shares": {"Si44": 0.1, "Si55": 0.06, "Si36": 0.05, "Si58": 0.05}}], "included_correction_for_periodic_images_eV": 0.21, "near_atoms_angstrom": {"Si44": [0.67, -0.6, -0.72], "Si58": [1.4, 1.12, 1.07], "Si59": [-1.11, -1.35, 1.15], "Si41": [-1.12, 1.17, -1.42], "Si36": [-0.04, -2.41, -2.48], "Si37": [2.49, 0.06, -2.49], "Si66": [0.08, 2.55, 2.51], "Si55": [2.54, -2.52, -0.01], "Si65": [-2.57, -0.08, 2.61], "Si49": [-2.6, 2.61, -0.09], "Si51": [-2.68, -2.7, 0.02], "Si68": [0.03, -2.76, 2.66], "Si69": [2.82, 0.02, 2.6], "Si33": [-2.7, 0.04, -2.75], "Si53": [2.74, 2.74, 0.0], "Si34": [-0.02, 2.77, -2.75], "Si76": [1.48, -1.37, 3.9], "Si60": [1.44, -4.1, 1.35], "Si63": [4.14, -1.41, 1.32], "Si47": [4.0, -4.0, -1.29]}}, "change of HSE06's formation energy in a cell of twice the area, eV": 0.06, "higher_forms_without_the_electronic_search": {"HSE06": [{"eV_higher": 0.16, "net_spin_moment_mu_B": 0, "new_bonds_angstrom": {"Si41–Si58": 2.63, "Si44–Si58": 2.6}, "broken_bonds_angstrom": {"Si53–Si58": 2.65}}], "r²SCAN": [{"eV_higher": 0.1, "net_spin_moment_mu_B": 0, "new_bonds_angstrom": {"Si41–Si44": 2.62, "Si41–Si58": 2.62}, "broken_bonds_angstrom": {"Si41–Si49": 2.76}}, {"eV_higher": 0.17, "net_spin_moment_mu_B": 0, "new_bonds_angstrom": {"Si44–Si58": 2.62}, "broken_bonds_angstrom": {"Si53–Si58": 2.66}}, {"eV_higher": 0.49, "net_spin_moment_mu_B": 0, "new_bonds_angstrom": {"Si41–Si59": 2.64, "Si44–Si59": 2.59}, "broken_bonds_angstrom": {"Si51–Si59": 2.67, "Si59–Si65": 2.78}}]}}], "HSE06's levels beyond that range, without the electronic search, eV": {"−2/−3": 1.91, "−2/−4": 1.66}, "agreement_of_the_functionals": {"formation_energies_of_one_sign": "5 of 5"}, "run_times": ["r²SCAN relaxation in our DFT code (255 atoms): 63 s on 16 vCPUs (AMD EPYC).", "search of the defect's forms with the learned potential PET-MAD, 2 runs (254 atoms): 448 to 459 s each on 16 vCPUs (AMD EPYC, Intel Xeon).", "r²SCAN single point with a search for lower states in our DFT code (255 atoms): 123 s on 16 vCPUs (AMD EPYC).", "r²SCAN rough single points on the proposed forms in our DFT code, 8 runs (254 atoms): 104 to 136 s each on 16 vCPUs (AMD EPYC 9755, Intel Xeon 6975P-C).", "r²SCAN relaxation in our DFT code, 68 runs (254 to 255 atoms): 10 to 27 s each on one H100.", "relaxations with a learned potential, and not DFT, 14 runs (254 atoms): 5 to 20 s each on one shared H100.", "r²SCAN single point with a search for lower states in our DFT code, 7 runs (254 atoms): 12 to 17 s each on one H100.", "HSE06 relaxation in our DFT code (255 atoms): 289 s on 16 vCPUs (AMD EPYC).", "HSE06 single point with a search for lower states in our DFT code (255 atoms): 433 s on 32 vCPUs (AMD EPYC).", "HSE06 relaxation in our DFT code, 17 runs (254 to 509 atoms): 14 to 127 s each on one H100.", "HSE06 single point with a search for lower states in our DFT code, 11 runs (254 atoms): 33 to 42 s each on one H100.", "HISS single point with a search for lower states in our DFT code, 5 runs (254 atoms): 47 to 56 s each on one H100.", "HISS single point with a search for lower states in our DFT code (255 atoms): 512 s on 32 vCPUs (AMD EPYC).", "TASK single point with a search for lower states in our DFT code, 5 runs (254 atoms): 11 to 14 s each on one H100.", "TASK single point with a search for lower states in our DFT code (255 atoms): 87 s on 16 vCPUs (AMD EPYC).", "HSE06 relaxation in our DFT code (510 atoms): 31 s on one H200."]}